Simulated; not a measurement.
{"formula": "Pd3PtGe4", "space_group": "Pm", "property": "orbital make-up of the electronic states", "method": {"name": "r²SCAN, with Löwdin's projections of the states", "program": "our DFT code", "known_error": "In our tests on 61 crystals, our DFT code and VASP agreed within 0.05 eV on a centre and 1 point on a share nine times in ten, but another choice of orbitals often changes a share by 10 to 60% of itself, and typically moves a centre by 0.1 eV, or by 0.3 for an early metal's d and 0.7 for a metal's p."}, "notes": ["Our DFT code projects the states on free atoms' orbitals, made orthogonal by Löwdin's method, and our own script averages over energy, so counts and shares are approximate.", "A shell's centre is the mean energy of the middle 80% of its filled states, over all its element's atoms, and its marks are the means around their 10% and 90% points. Its count includes its share of the bonds, so a formally empty shell has one too.", "Energies are from the Fermi level, and states are counted down to −12 eV, or −17 for Ge 4s and Ge 4p. A shell may have gaps between its marks, so its centre is a mean and needn't be a level. Weight in a distant band can pull a mark far out, and the centre too.", "Densities of states are of both spins, and are converged to about 5%, except beside narrow peaks and in dips. Those at the Fermi level are averaged over about 0.1 eV, so beside a steep edge they take in its tail.", "The rest of the states lies in shells that aren't named, such as most elements' outer s, or in no orbital, as between the atoms. Most metals' empty p shells aren't projected on, so their neighbours' counts and shares take in part of that weight.", "These states are calculated without spin–orbit coupling, which would split Pt 5d."], "structure": {"cell": {"a": 5.769, "b": 3.61, "c": 6.231, "beta": 90.03}, "sites": [["Pd", "1a", 0, 0, 0], ["Pd", "1a", 0.4996, 0, 0.8881], ["Pd", "1b", 0.0047, 0.5, 0.383], ["Pt", "1b", 0.5034, 0.5, 0.501], ["Ge", "1a", 0.3173, 0, 0.2745], ["Ge", "1a", 0.812, 0, 0.6114], ["Ge", "1b", 0.1884, 0.5, 0.7729], ["Ge", "1b", 0.6891, 0.5, 0.1126]], "relaxed_in": "r²SCAN", "starting_structure": "a calculated one from the Open Quantum Materials Database"}, "values": {"filled_shells": {"Pd 4d": {"electrons_per_atom": 9.2, "centre_eV": -4.03, "lower_mark_eV": -6.0, "upper_mark_eV": -2.3}, "Pt 5d": {"electrons_per_atom": 8.9, "centre_eV": -4.28, "lower_mark_eV": -6.6, "upper_mark_eV": -2.3}, "Ge 4s": {"electrons_per_atom": 1.5, "centre_eV": -9.06, "lower_mark_eV": -11.4, "upper_mark_eV": -2.5}, "Ge 4p": {"electrons_per_atom": 2.6, "centre_eV": -4.14, "lower_mark_eV": -7.7, "upper_mark_eV": -1.1}}, "states_at_the_fermi_level_per_eV_per_atom": 0.26, "mean_states_per_eV_per_atom_in_ranges_from_the_fermi_level": {"−1.5 to 0 eV": 0.31, "−0.3 to 0 eV": 0.25, "0 to 0.3 eV": 0.3, "0 to 1.5 eV": 0.35}, "shares_at_the_fermi_level_percent": {"Ge 4p": 44, "Pd 4d": 26, "Ge 4s": 15, "Pt 5d": 10, "the rest": 6}, "states_at_the_fermi_level_per_eV_per_atom_of_its_element": {"Pd 4d": 0.18, "Pt 5d": 0.2, "Ge 4s": 0.078, "Ge 4p": 0.23}}, "ground_state": {"method": "r²SCAN", "program": "our DFT code", "energy_above_hull_meV_per_atom": 0, "magnetic_order": "none"}, "notes_on_the_results": {"notes": ["Within 1.5 eV of the Fermi level the density of states, per eV and atom and averaged over about 0.1 eV, is highest (0.45) at the lower end of that range. Within 1.5 eV of the Fermi level it is lowest (0.24) at −0.25 eV."]}, "run_times": {"this_property": ["Our DFT code, r²SCAN single point with density of states (8 atoms, 360 k-points, 2,376-point k-mesh for the density of states): 70 s on 16 vCPUs (AMD EPYC)."]}}